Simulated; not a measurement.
{"title": "The residual resistivity of CoSi2 (fluorite) with S on sites of Si, 2.9 for each 100 of all its sites, which is 4% of its Si sites", "composition, at.%": {"Co": 33.3, "Si": 63.8, "S": 2.9}, "the perfect crystal": "CoSi2 (fluorite), Fm-3m (225)", "series": ["The residual resistivity of CoSi2 (fluorite) with S on sites of Si", "The residual resistivity of CoSi2 (fluorite) with defects, about 3 for each 100 of all the crystal's sites", "The residual resistivity of silicides with S on sites of Si, about 3 for each 100 of all the crystal's sites"], "method": "The Kubo–Greenwood formula, summed by our own script on the levels and velocities of plane-wave PAW DFT in VASP 6.6.1, in r²SCAN, PBEsol and LDA, all on structures that PBEsol relaxed at 400 eV on 2×2×2 k-points. Each method has one self-consistent run on each cell, on 8 other inequivalent k-points, at 400 eV, with a Gaussian smearing of 0.1 eV and the PBE PAW datasets Si, S and Co. These cells have no spin, since PBEsol, begun with parallel moments, had kept none over 0.15 μB by the end of its relaxation, though its iterations can lose weak ones. A periodic cell conducts perfectly by itself, so each one's conductivity, as a mean over directions, was summed with an added scattering rate η of 0.1 to 0.5 eV (a Lorentzian's half width), and fitted to 1/(ρ + aη) + cη. The result is the cells' mean ρ, and the extrapolation is our own. The atoms are at rest, so it leaves out phonons, as well as grain boundaries, surfaces, spin–orbit coupling and localisation beyond the cell.", "structures found by": "Three supercells of different shapes each had 69 Co and 138 Si sites. In each, 6 random Si atoms were replaced by S. Each cell was shaken and relaxed on the learned potential PET-MAD, and PBEsol then relaxed its atoms and its cell. The disorder is frozen in, and wasn't annealed. We didn't calculate whether the crystal would hold so much, or would hold it in this form, so a real film may instead have other defects, clusters or a second phase.", "our tests": "We compared about 680 of our results with about 3 defects for each 100 sites, in PBEsol, with the dilute limit by another method and program, which they needn't match exactly. In hosts with ample carriers, about 530 defects with no spin gave a median of 0.99 times that limit, with four fifths between 0.78 and 1.22 times, and all between 0.3 and 2.5. Another 70 weak scatterers, whose limit is under 5 µΩ·cm, gave 0.8 to 2.3 times, and 34 that were run with spin 0.2 to 1.9. In semimetals and other hosts with few carriers, 46 gave 0.1 to 3.3 times. That leaves out the cases that we call unresolved and ten whose guests lay in another place, and no larger amount was compared. The functionals share these errors, so their spread is no bound on them.", "lab check": "This method narrowly passed its lab check on crystals. r²SCAN (or PBEsol, for three with moments) was off by a factor of 1.32 on average, where our limit for passing is 1.35, against the measured residual resistivities of 21 crystals with 2 to 26% of vacancies or solutes. It gave 0.6 to 1.3 times the measured value, but 3.5 times for one nitride whose perfect crystal is unstable. It put in the right order all ten pairs that differ only in amount, and whose measured values differ by over 20%. None had interstitials or exchanged atoms, and none was of NiAl, TiN, Ru, Mo, Rh or Ir.", "doubts": ["Some of these results are doubtful; see the notes after them."], "results": {"r²SCAN": {"the residual resistivity, in µΩ·cm": 9.7, "the same from each cell alone, µΩ·cm": [10.3, 8.3, 10.7], "the same from η of 0.2 to 0.6 eV, µΩ·cm": 11.9, "the same for the perfect crystal, which should give zero, µΩ·cm": 0.3, "states at the Fermi level, per eV and atom": 0.28, "the perfect crystal's states there": 0.31}, "PBEsol": {"the residual resistivity, in µΩ·cm": 11.2, "the same from each cell alone, µΩ·cm": [11.6, 10.4, 11.7], "the same from η of 0.2 to 0.6 eV, µΩ·cm": 13.5, "the same for the perfect crystal, which should give zero, µΩ·cm": 0.4, "states at the Fermi level, per eV and atom": 0.31, "the perfect crystal's states there": 0.34}, "LDA": {"the residual resistivity, in µΩ·cm": 11.5, "the same from each cell alone, µΩ·cm": [11.6, 10.8, 12.0], "the same from η of 0.2 to 0.6 eV, µΩ·cm": 13.7, "the same for the perfect crystal, which should give zero, µΩ·cm": 0.4, "states at the Fermi level, per eV and atom": 0.31, "the perfect crystal's states there": 0.34}}, "the methods' range, as % of their mean": 17, "the resistivity over the number of defects for each 100 of all the sites, µΩ·cm": {"r²SCAN": 3.3, "PBEsol": 3.9, "LDA": 4.0}, "each element's rough share of the states at the Fermi level within the atoms' spheres, in r²SCAN, %": {"Co": 77, "Si": 21, "S": 2}, "the relaxed cells, in PBEsol": {"density, g/cm³": 5.11, "the perfect crystal's density, g/cm³": 5.09, "swelling over the perfect crystal with as many sites, % by volume (unsure by 0.5 points or more)": 0.0, "the largest principal strain of any cell against the perfect crystal, at equal volumes, % (unsure by up to 2 points)": 0.4, "rms move of the atoms from their sites, Å": 0.06, "shortest and typical distance from an atom of the first element to the nearest of the second, Å": {"S–S": [2.84, 4.16], "S–Co": [2.18, 2.19], "S–Si": [2.64, 2.7], "Co–Co": [3.44, 3.71], "Co–Si": [2.24, 2.28], "Si–Si": [2.53, 2.62]}}, "the first cell": {"vectors, Å": [[5.327, -7.995, 8.018], [-10.618, -7.976, -2.678], [7.933, -7.965, -10.621]], "atoms, Å": [["Si", 3.96, -11.95, -6.63], ["Si", 3.95, -11.88, -9.26], ["Si", 6.61, -9.31, -6.62], ["Si", 6.62, -9.29, -9.3], ["Si", -1.44, -14.62, -9.31], ["Si", 1.34, -17.24, -6.67], ["Si", 3.95, -14.63, -3.94], ["Si", 3.97, -14.61, -6.56], ["Si", 6.63, -11.97, -3.94], ["Si", 6.6, -11.97, -6.65], ["Si", -1.33, -17.28, -6.62], ["Si", -1.34, -17.27, -9.31], ["Si", 1.34, -14.6, -6.58], ["Si", 3.97, -17.28, -3.94], ["Si", 6.64, -14.6, -1.3], ["Si", 6.61, -14.62, -3.95], ["Si", 9.27, -11.97, -4.05], ["Si", 1.3, -17.29, -3.97], ["Si", 6.62, -17.26, -1.27], ["Si", 3.97, -6.63, -6.64], ["Si", 9.28, -14.72, -1.29], ["Si", 1.31, -19.97, -1.32], ["Si", 1.4, -19.94, -3.98], ["Si", 3.97, -17.27, -1.29], ["Si", -1.34, -11.98, -9.31], ["Si", 1.28, -9.24, -6.65], ["Si", -1.33, -14.63, -6.64], ["Si", 1.29, -11.93, -4.07], ["Si", 1.31, -11.96, -6.65], ["Si", 3.94, -9.32, -3.96], ["Si", 3.98, -9.3, -6.6], ["Si", -3.99, -14.63, -6.63], ["Si", -3.99, -14.63, -9.31], ["Si", -1.33, -11.98, -6.69], ["Si", 1.33, -14.61, -3.94], ["Si", 4.01, -11.94, -1.28], ["Si", 3.97, -11.96, -3.95], ["Si", 6.66, -9.31, -1.3], ["Si", 6.66, -9.36, -3.93], ["Si", -1.31, -14.58, -3.96], ["Si", 1.29, -17.35, -1.32], ["Si", 3.93, -14.57, 1.34], ["Si", 3.91, -14.58, -1.27], ["Si", 6.67, -11.96, 1.35], ["Si", 6.58, -11.98, -1.29], ["Si", -1.35, -17.31, -1.33], ["Si", -1.32, -17.2, -3.98], ["Si", 1.29, -14.7, -1.29], ["Si", 6.68, -14.61, 1.34], ["Si", -6.64, -11.96, -6.65], ["Si", 9.31, -11.99, 1.47], ["Si", -4.0, -9.32, -6.67], ["Si", -3.97, -11.98, -6.65], ["Si", -1.35, -9.28, -4.0], ["Si", -1.36, -9.29, -6.68], ["Si", 1.31, -6.63, -3.98], ["Si", -1.33, -11.95, -3.99], ["Si", 1.33, -9.22, -1.31], ["Si", 1.31, -9.3, -3.99], ["Si", 3.99, -6.64, -1.34], ["Si", 3.98, -6.66, -3.96], ["Si", -3.98, -11.96, -3.99], ["Si", -1.32, -14.63, -1.32], ["Si", 3.97, -9.32, 1.36], ["Si", 3.98, -9.32, -1.31], ["Si", -4.03, -14.65, -1.34], ["Si", -3.98, -14.63, -4.0], ["Si", -1.42, -11.98, -1.33], ["Si", 1.28, -14.69, 1.36], ["Si", 4.01, -11.99, 4.03], ["Si", 4.06, -11.96, 1.36], ["Si", 6.63, -9.31, 4.03], ["Si", 6.65, -9.3, 1.38], ["Si", -1.35, -14.63, 1.34], ["Si", 1.32, -3.99, -3.98], ["Si", -6.64, -9.31, -4.01], ["Si", -1.32, -17.32, 1.37], ["Si", -3.98, -6.62, -4.0], ["Si", -3.97, -9.32, -4.01], ["Si", -1.31, -6.66, -1.29], ["Si", -1.32, -6.65, -4.0], ["Si", 1.33, -3.96, -1.33], ["Si", -3.99, -11.99, -1.35], ["Si", -1.27, -9.36, 1.35], ["Si", -1.31, -9.33, -1.29], ["Si", 1.35, -6.63, 1.35], ["Si", 1.34, -6.63, -1.32], ["Si", -6.64, -11.97, -1.34], ["Si", -6.64, -11.96, -3.99], ["Si", -3.97, -9.31, -1.31], ["Si", -1.41, -12.01, 1.24], ["Si", 1.31, -9.35, 4.04], ["Si", 1.37, -9.25, 1.34], ["Si", 3.96, -6.68, 4.03], ["Si", 3.99, -6.65, 1.36], ["Si", -4.01, -12.02, 1.36], ["Si", -1.29, -14.71, 3.98], ["Si", -4.0, -4.05, -1.28], ["Si", 1.44, -12.01, 4.14], ["Si", 3.99, -9.31, 6.69], ["Si", 3.96, -9.35, 4.02], ["Si", -3.96, -14.62, 4.0], ["Si", -4.01, -14.66, 1.35], ["Si", -9.3, -9.3, -4.0], ["Si", -6.61, -6.64, -1.42], ["Si", -6.61, -9.31, -1.33], ["Si", -3.95, -6.7, -1.37], ["Si", 6.61, -11.94, -9.29], ["Si", -1.31, -3.98, -1.32], ["Si", -9.28, -9.26, -1.33], ["Si", -3.93, -9.44, 1.35], ["Si", 6.61, -14.62, -6.63], ["Si", -1.21, -6.66, 1.35], ["Si", 9.26, -11.95, -6.64], ["Si", 1.35, -3.98, 1.35], ["Si", 1.32, -17.34, -9.32], ["Si", 3.88, -19.96, -6.62], ["Si", 6.6, -17.29, -3.96], ["Si", -1.31, -9.27, 4.03], ["Si", 9.25, -14.61, -3.95], ["Si", 1.34, -6.66, 4.01], ["Si", 1.27, -19.92, -6.62], ["Si", -6.63, -11.99, 1.34], ["Si", 3.97, -17.26, -6.66], ["Si", 6.66, -20.01, -3.81], ["Si", 3.95, -9.28, -9.3], ["Si", 9.24, -17.34, -3.95], ["Si", 11.91, -14.61, -1.28], ["Si", 11.88, -14.62, -3.91], ["Si", 3.99, -19.92, -3.98], ["Si", -1.31, -14.58, -12.0], ["Si", 1.31, -11.88, -9.26], ["S", 1.24, -14.64, -9.28], ["S", 9.28, -11.97, -1.29], ["S", 1.29, -11.94, 1.46], ["S", 1.32, -11.96, -1.39], ["S", -1.31, -11.97, 4.0], ["S", 4.08, -14.65, -9.29], ["Co", 0.01, -15.89, -10.61], ["Co", 2.65, -13.39, -10.51], ["Co", 5.26, -10.63, -10.63], ["Co", -0.01, -18.59, -7.98], ["Co", 2.67, -15.9, -8.04], ["Co", 5.27, -13.32, -8.0], ["Co", 7.94, -10.61, -7.96], ["Co", 2.64, -18.57, -5.32], ["Co", 5.28, -15.95, -5.29], ["Co", 7.92, -13.29, -5.31], ["Co", 5.31, -18.62, -2.6], ["Co", 7.93, -15.97, -2.64], ["Co", 10.54, -13.24, -2.57], ["Co", -2.66, -13.28, -10.67], ["Co", -2.67, -15.98, -7.95], ["Co", 0.01, -13.34, -8.02], ["Co", 2.63, -10.58, -7.94], ["Co", 5.29, -7.98, -7.96], ["Co", 0.01, -15.93, -5.31], ["Co", 2.65, -13.27, -5.28], ["Co", 5.3, -10.65, -5.27], ["Co", -0.06, -18.68, -2.69], ["Co", 2.62, -15.97, -2.61], ["Co", 5.27, -13.3, -2.61], ["Co", 8.02, -10.7, -2.57], ["Co", 5.28, -15.89, 0.03], ["Co", 8.03, -13.25, -0.01], ["Co", -5.31, -13.31, -7.97], ["Co", -2.68, -10.65, -8.01], ["Co", -2.64, -13.29, -5.31], ["Co", -0.04, -10.61, -5.35], ["Co", 2.64, -7.96, -5.31], ["Co", -2.65, -15.94, -2.65], ["Co", 0.03, -13.25, -2.61], ["Co", 2.59, -10.66, -2.62], ["Co", 5.31, -8.01, -2.64], ["Co", -0.03, -16.0, 0.03], ["Co", 2.53, -13.2, 0.04], ["Co", 5.33, -10.62, 0.04], ["Co", 5.33, -13.3, 2.67], ["Co", 7.96, -10.65, 2.71], ["Co", -5.31, -10.64, -5.32], ["Co", -2.68, -7.95, -5.34], ["Co", -5.32, -13.3, -2.68], ["Co", -2.65, -10.62, -2.65], ["Co", -0.01, -7.98, -2.64], ["Co", 2.65, -5.31, -2.65], ["Co", -2.71, -13.35, -0.01], ["Co", 0.06, -10.71, 0.01], ["Co", 2.68, -7.96, 0.01], ["Co", -2.65, -15.97, 2.68], ["Co", -0.01, -13.23, 2.71], ["Co", 2.63, -10.69, 2.68], ["Co", 5.28, -8.01, 2.7], ["Co", 5.31, -10.64, 5.36], ["Co", -7.96, -10.61, -2.66], ["Co", -5.28, -8.0, -2.69], ["Co", -2.62, -5.35, -2.62], ["Co", -5.29, -10.67, 0.0], ["Co", -2.62, -8.0, 0.07], ["Co", 0.02, -5.3, 0.01], ["Co", -5.35, -13.33, 2.69], ["Co", -2.59, -10.72, 2.72], ["Co", 0.03, -8.0, 2.68], ["Co", 2.66, -5.32, 2.68], ["Co", -2.56, -13.25, 5.28], ["Co", -0.04, -10.75, 5.34], ["Co", 2.63, -8.01, 5.37], ["Co", 2.65, -23.9, -5.27]]}, "notes_on_the_results": {"doubts": ["In r²SCAN and PBEsol a higher range of η moves the value by over 20%."]}, "run_times": ["relaxations with the learned potential PET-MAD, and not DFT, 4 runs (207 atoms): 32 to 48 s each on 4 vCPUs (AMD EPYC, Intel Xeon).", "PBEsol test for moments, in VASP, 4 runs (207 atoms): 1,398 to 2,411 s each on 32 vCPUs (AMD EPYC, Intel Xeon).", "PBEsol relaxation, in VASP, 4 runs (207 atoms): 724 to 1,905 s each on 32 vCPUs (AMD EPYC).", "r²SCAN single point with optical matrix elements, in VASP, 6 runs (207 atoms): 1,661 to 4,179 s each on 32 vCPUs (AMD EPYC, Intel Xeon).", "PBEsol single point with optical matrix elements, in VASP, 6 runs (207 atoms): 1,045 to 2,501 s each on 32 vCPUs (AMD EPYC, Intel Xeon).", "LDA single point with optical matrix elements, in VASP, 6 runs (207 atoms): 1,240 to 3,025 s each on 32 vCPUs (AMD EPYC, Intel Xeon)."]}